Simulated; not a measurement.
{"formula": "Cs2GeCl5F", "space_group": "I4mm", "property": "electric field gradients and quadrupole couplings", "method": {"name": "r²SCAN+rVV10", "program": "dft", "known_error": "In our tests on 74 crystals, 83 quadrupole couplings of various elements lay typically 10% from the measured ones, and within 25% four times in five, though small ones can be far off."}, "notes": ["The gradients are for atoms at rest. Vzz is the tensor's principal value of largest size. A coupling is the size of eQVzz/h, for the isotope's tabulated quadrupole moment Q (Stone, IAEA, INDC(NDS)-0833, 2021). A site's number counts its element's sites in the structure's order.", "The remaining notes are on the crystal's structure and ground state.", "The gap of a halide in r²SCAN+rVV10 is typically 25 to 35% too narrow, by our tests."], "values": {"sites": {"Cs": {"Vzz_1e21_V_per_m2": 3.9, "asymmetry": 0.13, "isotope": "133Cs", "quadrupole_coupling_size_MHz": 0.324, "highest_NQR_line_MHz": 0.069}, "Ge": {"Vzz_1e21_V_per_m2": -2.71, "asymmetry": 0.0, "isotope": "73Ge", "quadrupole_coupling_size_MHz": 12.8, "highest_NQR_line_MHz": 2.14}, "Cl1": {"Vzz_1e21_V_per_m2": 19.7, "asymmetry": 0.0, "Vzz_axis": "along c (towards a neighbouring Ge)", "isotope": "35Cl", "quadrupole_coupling_size_MHz": 38.8, "highest_NQR_line_MHz": 19.4}, "Cl2": {"Vzz_1e21_V_per_m2": 18.7, "asymmetry": 0.04, "Vzz_axis": "at right angles to c (towards a neighbouring Ge)", "isotope": "35Cl", "quadrupole_coupling_size_MHz": 37.0, "highest_NQR_line_MHz": 18.5}, "F": {"Vzz_1e21_V_per_m2": 15.5, "asymmetry": 0.0}}}, "structure": {"cell": {"a": 7.065, "c": 10.162}, "sites": [["Cs", "4b", 0, 0.5, 0], ["Ge", "2a", 0, 0, 0.249], ["Cl", "2a", 0, 0, 0.4774], ["Cl", "8c", 0.2314, 0.2314, 0.2481], ["F", "2a", 0, 0, 0.0723]], "relaxed_in": "r²SCAN+rVV10", "starting_structure": "a calculated one from the Alexandria database"}, "ground_state": {"method": "r²SCAN+rVV10", "program": "dft", "energy_above_hull_meV_per_atom": 17, "magnetic_order": "none"}, "notes_on_the_results": {"notes": ["By Löwdin's projections, Cl1's p orbital along the axis of Vzz holds 1.56 electrons, and the two across it 1.88 each on average; Cl2's p orbital along the axis of Vzz holds 1.58 electrons, and the two across it 1.88 each on average. These counts move charge from anions to cations, so they compare only between sites with like neighbours, and to about 0.03 electron. In our tests such counts followed large changes of a gradient, but not always those of about 10%."]}, "run_times": {"this_property": ["r²SCAN+rVV10 single point with electric field gradients (9 atoms, 144 k-points): 18 s on 4 vCPUs (Intel Xeon).", "r²SCAN+rVV10 single point (9 atoms, 144 k-points): 19 s on 4 vCPUs (Intel Xeon).", "Together these used 2.5 vCPU-minutes."]}}